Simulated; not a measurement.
{"material": "amorphous SiO₂/largely crystalline HfO₂ with an oxide layer of 75% Pm and 25% Sn", "family": "dipole layers between amorphous silica and largely crystalline hafnia", "design": {"dopant": "Sn", "codopant": "Pm", "share": 75}, "added_cations_1e14_per_cm2": {"Pm": 5.44, "Sn": 1.81}, "method": "Learned potentials made this structure. NEP89 quenched the two films, and PET-MAD relaxed them, and then, with every mass set to 25 u, melted the middle of the stack at 5000 K, held it at 3200 K for 4.5 ps, cooled it to 1400 K in 9 ps and then to 100 K, and relaxed it. r²SCAN in our DFT code at 500 eV (PAW, Γ point, dipole correction) then relaxed it for up to 12 steps, towards 0.12 eV/Å. Atoms tagged 0 stayed where the potentials put them, and those tagged 2 moved as one body. The undoped stacks' and crystalline oxides' values were calculated beforehand in our DFT code, with the same PAW files. A threshold shift is the vacuum step of a blank, which is the same stack with a layer of HfO₂, less this stack's. The learned potential is poor for open 4f shells, so it melted La in place of Pm, and only the DFT relaxation tells the two apart. There Pm is trivalent, with its 4f electrons held in the core, so their levels are left out of the gap.", "check_against_measurements": "This method missed its check: for six elements, differences between mean shifts were 0.32 V off, where 0.25 was allowed and predicting no change gives 0.44. That supports a large change's direction, and not its size. The other quantities are unchecked. No measured shift was compared for Pm. No measured shift was compared for Sn.", "limits": "There is no silicon channel, gate metal or fixed charge, and the layer was put at the interface by hand. The potentials have no explicit long-range electrostatics. PET-MAD's energies favour large dipoles more than r²SCAN's do, so it probably exaggerates differences between layers. The slab's free faces can set its gap. The melt's height is fixed by an assumed volume for each oxide, which the added thickness mostly repeats.", "note": "This is one small glass. Its step scatters from glass to glass by 0.6 to 1.2 V, depending on the layer, so only the mean of many is a prediction. A state's shares are as our DFT code divides it among the atoms, and another division would give other shares.", "caution": "Some of these results are doubtful; see the notes after them.", "zero_of_the_shifts": "The blank only adds HfO₂ to HfO₂, which should shift nothing, yet its vacuum step lies 0.26 ± 0.05 V from that of the stack with no layer, for an unknown cause. So the zero of these shifts is unsure by about that much, and those from the blank were mostly more negative than the measured ones.", "threshold_shift_of_all_cells_V": {"mean": -0.425, "standard_error": 0.08, "cells": 123, "mean_from_the_stack_with_no_layer": -0.168}, "r2SCAN": {"vacuum_step_hafnia_less_silica_eV": -0.116, "slab_gap_eV": 1.16, "highest_filled_state_shares": {"Si": 0.0, "O": 0.95, "Hf": 0.05, "Pm": 0.0, "Sn": 0.0}, "lowest_empty_state_shares": {"Si": 0.05, "O": 0.55, "Hf": 0.0, "Pm": 0.01, "Sn": 0.39}, "threshold_shift_V": -1.976, "largest_force_left_eV_per_angstrom": 0.944, "dopants": {"Pm": {"effective_coordination_number": 4.95, "oxygen_bond_angstrom": 2.35, "share_of_its_oxygens_on_Si": 0.5, "share_of_its_oxygens_on_Hf": 0.45}, "Sn": {"effective_coordination_number": 4.7, "oxygen_bond_angstrom": 2.036, "share_of_its_oxygens_on_Si": 0.67, "share_of_its_oxygens_on_Hf": 0.11}}, "Si_O_Si_bridges": 40, "oxygens_on_one_Si": 16, "O_O_bonds": 0}, "structure_from_the_learned_potentials": {"cell_angstrom": [10.5, 10.5, 29.0], "elements": "Si O Si Si Si O O O O Si O O Si O O O O O Si O O Si O O Si Si O Si O Si O O O O Si O O Si O Si O O O Si Si O Si Si Si O Si O O O Si O O O O O O O O Si O O O O O Si O O O Hf Hf Hf Hf Hf Hf O Hf O Hf O O O O O Hf Hf O O O O Hf O O O Hf O O O O O Hf O O O O Hf Hf Hf Hf O O O O O O O O Hf O Hf O O O Hf O O O O Hf O O O O Hf O Hf O O Hf O Pm O O O O O O Pm O Pm Pm O Sn Pm O O O O Sn O Pm", "tags": "111101100011101111100011001001100010010001111001001111000110010000110111121221211111212122211222211112121211212212112211112112211122112222221222111111111111111111111", "positions_angstrom": [[9.52, 8.095, 11.587], [9.678, 2.432, 11.565], [2.799, 7.713, 12.298], [2.702, 7.934, 9.138], [8.864, 7.868, 6.168], [7.376, 0.983, 11.987], [2.37, 7.694, 10.724], [5.533, 2.681, 6.505], [7.373, 4.471, 5.865], [2.384, 2.802, 8.721], [1.089, 0.831, 13.487], [9.501, 4.435, 10.013], [3.562, 3.536, 16.526], [10.433, 10.126, 8.396], [3.274, 9.431, 9.025], [8.63, 1.247, 9.569], [9.24, 7.983, 10.008], [3.244, 1.64, 9.46], [7.853, 7.569, 9.219], [9.747, 3.645, 5.217], [7.304, 3.575, 8.31], [9.928, 2.061, 5.597], [4.338, 7.761, 12.723], [2.228, 6.336, 13.007], [4.35, 5.27, 8.625], [6.373, 3.944, 7.016], [2.133, 8.978, 13.092], [0.784, 9.171, 7.384], [3.167, 4.187, 8.506], [0.778, 5.643, 12.737], [1.016, 4.4, 11.706], [6.188, 0.344, 5.487], [8.029, 0.079, 7.332], [1.421, 7.861, 8.07], [0.076, 3.51, 10.737], [2.064, 2.247, 7.258], [4.922, 0.519, 7.839], [5.969, 4.228, 11.277], [10.311, 8.581, 6.247], [8.949, 4.845, 5.998], [3.718, 6.763, 8.705], [6.019, 5.288, 15.47], [8.187, 8.074, 12.468], [8.446, 4.657, 8.832], [4.163, 0.286, 9.271], [1.906, 10.106, 6.701], [2.13, 1.106, 6.124], [8.193, 1.957, 10.985], [5.07, 1.144, 6.339], [5.334, 5.141, 7.357], [0.721, 9.793, 13.271], [2.267, 2.499, 16.446], [4.924, 0.135, 10.655], [7.63, 5.957, 9.287], [7.746, 10.481, 5.726], [3.649, 1.097, 5.541], [9.071, 6.394, 5.493], [5.126, 4.83, 10.0], [6.476, 5.398, 12.242], [9.815, 1.931, 7.226], [0.899, 1.515, 5.126], [5.03, 3.117, 12.054], [9.45, 4.824, 7.555], [9.256, 0.728, 8.165], [8.181, 7.773, 7.653], [7.981, 8.925, 5.287], [6.114, 0.056, 14.276], [10.356, 9.453, 11.934], [8.751, 1.072, 5.009], [0.574, 8.881, 16.065], [6.626, 8.345, 9.835], [1.043, 2.895, 9.608], [1.582, 7.609, 16.314], [7.112, 9.117, 23.562], [5.324, 2.198, 18.731], [8.862, 6.532, 22.463], [5.359, 1.281, 22.46], [3.634, 5.028, 19.875], [5.36, 6.53, 22.464], [5.362, 6.265, 20.3], [7.064, 4.904, 19.859], [8.707, 2.259, 16.489], [8.837, 2.245, 18.516], [0.141, 3.525, 18.168], [1.858, 10.412, 23.931], [7.009, 0.972, 18.229], [0.115, 5.124, 21.984], [1.855, 6.256, 20.246], [0.111, 9.119, 23.563], [1.86, 6.531, 22.467], [0.107, 10.373, 21.978], [1.66, 1.078, 20.343], [3.941, 1.454, 13.892], [3.608, 10.368, 21.976], [0.111, 3.867, 23.564], [7.111, 2.394, 22.172], [1.858, 2.717, 23.988], [5.64, 1.129, 20.361], [8.812, 7.512, 18.57], [7.154, 2.992, 14.242], [8.833, 3.756, 19.964], [8.862, 7.968, 23.99], [8.857, 6.265, 20.306], [5.36, 10.409, 23.933], [7.054, 10.163, 19.82], [0.111, 7.65, 22.172], [6.768, 7.802, 14.807], [7.232, 8.785, 18.016], [8.858, 10.41, 23.937], [5.474, 7.682, 18.487], [8.862, 1.282, 22.462], [3.611, 9.117, 23.561], [0.125, 10.281, 19.894], [1.86, 7.971, 23.991], [8.652, 4.872, 15.907], [0.034, 6.258, 18.328], [7.112, 10.367, 21.977], [3.61, 7.643, 22.175], [5.467, 8.972, 19.889], [7.002, 3.535, 18.216], [0.072, 1.042, 18.33], [7.054, 3.714, 16.088], [0.11, 2.401, 22.17], [1.859, 2.197, 18.668], [9.712, 8.603, 16.958], [7.111, 7.644, 22.173], [8.857, 5.159, 23.934], [1.795, 7.259, 18.31], [8.814, 1.023, 20.272], [4.995, 2.687, 16.414], [5.36, 2.717, 23.987], [3.606, 5.116, 21.981], [0.095, 4.844, 19.842], [8.94, 8.991, 19.89], [7.108, 5.118, 21.979], [3.609, 2.394, 22.173], [5.358, 5.158, 23.936], [3.609, 3.866, 23.564], [8.862, 2.718, 23.99], [1.858, 1.283, 22.459], [5.295, 3.766, 20.07], [5.361, 7.968, 23.987], [7.11, 3.865, 23.562], [1.86, 5.16, 23.943], [6.15, 9.115, 11.922], [7.11, 6.322, 18.381], [0.0, 5.095, 14.006], [1.5, 10.169, 16.289], [3.58, 3.762, 18.185], [7.272, 3.294, 10.823], [3.68, 6.502, 18.352], [7.921, 6.019, 13.881], [10.34, 6.765, 12.048], [7.537, 9.569, 15.777], [4.451, 6.778, 15.091], [4.709, 8.577, 16.802], [2.636, 1.864, 12.407], [0.004, 3.514, 15.713], [3.235, 4.829, 15.684], [1.308, 8.896, 19.14], [3.635, 1.145, 18.284], [1.884, 3.748, 20.03], [5.916, 1.802, 13.315], [10.414, 9.093, 14.544], [3.621, 0.27, 16.02]]}, "structure_after_r2SCAN": {"cell_angstrom": [10.5, 10.5, 29.0], "elements": "Si O Si Si Si O O O O Si O O Si O O O O O Si O O Si O O Si Si O Si O Si O O O O Si O O Si O Si O O O Si Si O Si Si Si O Si O O O Si O O O O O O O O Si O O O O O Si O O O Hf Hf Hf Hf Hf Hf O Hf O Hf O O O O O Hf Hf O O O O Hf O O O Hf O O O O O Hf O O O O Hf Hf Hf Hf O O O O O O O O Hf O Hf O O O Hf O O O O Hf O O O O Hf O Hf O O Hf O Pm O O O O O O Pm O Pm Pm O Sn Pm O O O O Sn O Pm", "tags": "111101100011101111100011001001100010010001111001001111000110010000110111121221211111212122211222211112121211212212112211112112211122112222221222111111111111111111111", "positions_angstrom": [[9.862, 7.986, 11.339], [9.674, 2.387, 11.573], [3.103, 7.677, 12.15], [2.702, 7.918, 9.084], [8.864, 7.868, 6.168], [7.356, 0.901, 11.959], [2.49, 7.728, 10.658], [5.533, 2.681, 6.505], [7.373, 4.471, 5.865], [2.384, 2.802, 8.721], [1.653, 0.909, 12.288], [9.512, 4.368, 10.015], [3.924, 3.323, 15.961], [10.433, 10.126, 8.396], [3.292, 9.414, 8.927], [8.626, 1.247, 9.564], [9.447, 7.855, 9.804], [3.27, 1.64, 9.573], [7.936, 7.566, 9.232], [9.747, 3.645, 5.217], [7.304, 3.575, 8.31], [9.928, 2.061, 5.597], [4.652, 7.726, 12.508], [2.547, 6.266, 12.788], [4.35, 5.27, 8.625], [6.373, 3.944, 7.016], [2.525, 8.988, 12.909], [0.784, 9.171, 7.384], [3.167, 4.187, 8.506], [1.065, 5.599, 12.543], [1.184, 4.245, 11.614], [6.188, 0.344, 5.487], [8.029, 0.079, 7.332], [1.421, 7.861, 8.07], [0.098, 3.43, 10.727], [2.064, 2.247, 7.258], [4.922, 0.519, 7.839], [5.934, 4.156, 11.257], [10.311, 8.581, 6.247], [8.949, 4.845, 5.998], [3.718, 6.763, 8.705], [6.416, 5.309, 15.296], [8.598, 7.964, 12.311], [8.455, 4.656, 8.839], [4.165, 0.207, 9.211], [1.906, 10.106, 6.701], [2.13, 1.106, 6.124], [8.185, 1.918, 10.996], [5.07, 1.144, 6.339], [5.334, 5.141, 7.357], [1.152, 9.87, 12.745], [2.588, 2.365, 15.953], [4.752, 0.104, 10.722], [7.638, 5.953, 9.331], [7.746, 10.481, 5.726], [3.649, 1.097, 5.541], [9.071, 6.394, 5.493], [5.106, 4.783, 9.991], [6.366, 5.28, 12.294], [9.815, 1.931, 7.226], [0.899, 1.515, 5.126], [4.948, 2.943, 11.958], [9.45, 4.824, 7.555], [9.256, 0.728, 8.165], [8.181, 7.773, 7.653], [7.981, 8.925, 5.287], [6.44, 0.027, 14.426], [10.738, 9.337, 11.524], [8.751, 1.072, 5.009], [1.023, 8.892, 15.595], [6.846, 8.436, 9.994], [1.036, 2.796, 9.57], [1.957, 7.536, 15.748], [7.528, 8.804, 23.041], [5.748, 1.897, 18.272], [9.278, 6.22, 21.942], [5.775, 0.968, 21.939], [4.043, 4.711, 19.347], [5.775, 6.217, 21.943], [5.762, 5.951, 19.76], [7.463, 4.576, 19.412], [9.138, 2.235, 16.005], [9.273, 1.973, 18.046], [0.536, 3.244, 17.709], [2.274, 10.099, 23.41], [7.446, 0.594, 17.626], [0.53, 4.811, 21.463], [2.245, 5.948, 19.685], [0.527, 8.807, 23.042], [2.275, 6.218, 21.946], [0.523, 10.06, 21.458], [2.067, 0.762, 19.781], [4.25, 0.961, 13.509], [4.024, 10.056, 21.455], [0.526, 3.554, 23.044], [7.527, 2.081, 21.652], [2.274, 2.405, 23.467], [6.088, 0.807, 19.819], [9.24, 7.152, 18.042], [7.452, 3.063, 13.914], [9.252, 3.465, 19.463], [9.277, 7.656, 23.469], [9.327, 5.974, 19.766], [5.775, 10.097, 23.412], [7.476, 9.823, 19.317], [0.527, 7.337, 21.652], [7.004, 7.817, 14.27], [7.623, 8.387, 17.471], [9.274, 10.097, 23.416], [5.876, 7.307, 18.012], [9.277, 0.969, 21.941], [4.027, 8.804, 23.04], [0.513, 9.977, 19.392], [2.276, 7.658, 23.47], [9.012, 4.929, 15.645], [0.471, 5.955, 17.727], [7.528, 10.054, 21.456], [4.025, 7.33, 21.654], [5.902, 8.633, 19.37], [7.368, 3.19, 17.785], [0.432, 0.742, 17.807], [7.502, 3.74, 15.823], [0.526, 2.088, 21.649], [2.232, 1.857, 18.108], [10.131, 8.513, 16.406], [7.527, 7.331, 21.652], [9.273, 4.846, 23.413], [2.21, 6.993, 17.738], [9.207, 0.715, 19.744], [5.349, 2.468, 15.601], [5.776, 2.405, 23.466], [4.022, 4.804, 21.46], [0.543, 4.582, 19.345], [9.341, 8.675, 19.313], [7.524, 4.805, 21.458], [4.025, 2.082, 21.652], [5.774, 4.846, 23.416], [4.025, 3.553, 23.043], [9.278, 2.405, 23.469], [2.273, 0.97, 21.938], [5.695, 3.435, 19.625], [5.776, 7.656, 23.466], [7.526, 3.552, 23.041], [2.276, 4.848, 23.422], [6.552, 9.019, 12.197], [7.542, 5.96, 17.919], [0.215, 5.208, 13.814], [2.025, 10.089, 15.926], [4.199, 3.487, 17.596], [7.227, 3.229, 10.818], [4.066, 6.186, 17.814], [8.116, 5.958, 13.656], [10.725, 6.669, 11.692], [8.032, 9.465, 15.579], [4.758, 6.6, 14.717], [4.965, 8.255, 16.365], [3.51, 1.427, 11.8], [0.385, 3.59, 15.441], [3.572, 4.64, 15.157], [1.676, 8.585, 18.606], [4.079, 0.889, 17.734], [2.348, 3.433, 19.416], [6.126, 1.761, 13.518], [10.838, 9.473, 14.13], [4.193, -0.143, 15.707]]}, "notes_on_the_results": {"known_limit": "Where our DFT code holds a lanthanide's 4f shell in the core, it uses pslibrary's PAW files with an added f projector. That projector was set by agreement with VASP, so a repeat in VASP isn't wholly independent. "}, "run_times": ["melt and quench of 2 cells with the learned potential PET-MAD, 64 runs (165 atoms): 2,199 to 6,314 s each on 4 vCPUs (AMD EPYC, Intel Xeon).", "r²SCAN relaxation in our DFT code, 126 runs (165 atoms): 157 to 1,215 s each on 16 vCPUs (AMD EPYC, Intel Xeon).", "HSE06 single point in our DFT code, 4 runs (165 atoms): 413 to 1,012 s each on 16 vCPUs (AMD EPYC, Intel Xeon)."]}